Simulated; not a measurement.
{"formula": "YbReN3", "space_group": "C2/c", "property": "refractive index and optical absorption", "method": {"name": "r²SCAN with spin–orbit coupling, by independent particles, with the shift that would give HSE06's gap without the coupling, and without excitons, local fields or phonons", "program": "dft"}, "notes": ["Optical spectrum by independent particles, in the DFT code with r²SCAN and spin–orbit coupling, on the structure that r²SCAN relaxed, without excitons, local fields or phonons. Each transition is smeared by 0.1 eV, which limits how well an onset is placed.", "The remaining notes are on the crystal's structure and ground state.", "r²SCAN binds trivalent Yb too weakly, by about 0.6 eV for each Yb atom beyond its usual error, and divalent YbCl₂ by 0.4, in our tests against measurement.", "r²SCAN puts ytterbium's filled 4f states too high, so the real gap may be much wider than r²SCAN's.", "With spin–orbit coupling a gap in r²SCAN is usually too narrow, so it needn't be nearer the real one than the gap without."], "caution": "Some of these results are doubtful; see the notes after them.", "structure": {"cell": {"a": 10.845, "b": 9.504, "c": 6.186, "beta": 111.44}, "sites": [["Yb", "4e", 0, 0.0875, 0.25], ["Yb", "4e", 0, 0.7006, 0.25], ["Re", "8f", 0.2089, 0.4095, 0.2322], ["N", "8f", 0.1148, 0.1112, 0.6574], ["N", "8f", 0.1308, 0.2455, 0.1597], ["N", "8f", 0.1468, 0.5006, 0.9448]], "relaxed_in": "r²SCAN", "starting_structure": "a guess, made by putting other elements into another crystal's structure, and relaxing or resizing it with learned potentials"}, "values": {"refractive_index_at_589_nm": null, "onset_of_direct_absorption_at_1_per_μm_eV": null}, "ground_state": {"method": "r²SCAN", "program": "dft", "energy_above_hull_meV_per_atom": 0, "magnetic_order": "none"}, "notes_on_the_results": {"notes": ["Since the unshifted direct gap with the coupling is so narrow, none of the figures in these notes is given as a value.", "Every transition is moved up by 0.59 eV, which without the coupling would make the least direct gap 0.81 eV, as in HSE06. The coupling narrows r²SCAN's least direct gap by 0.13 eV, to 0.08 eV, which the shift makes 0.68 eV. The band gap is taken as 0.68 eV too, since the change in r²SCAN's would leave the one in HSE06 at 0.71 eV, above that direct gap.", "Averaged over polarisations, absorption reaches 1 per μm (10⁴ cm⁻¹) at 0.68 eV, which is at the band gap of 0.68 eV, and 10 per μm at 0.69 eV. At 589 nm (2.10 eV) it is 30 per μm.", "Up to 8 eV, the mean ε₂, smoothed by 0.1 eV, has peaks of 49 at 0.9 eV, 6.9 at 2.2 eV, 7.2 at 3.5 eV and 7.9 at 4.8 eV.", "With the ions held, the mean permittivity is 26.34 in the static limit, for a long-wave index of 5.13 and a birefringence of 0.433. At 589 nm the mean refractive index is 2.47 (2.60 at 15° from c, 2.33 along b and 2.52 at 36° from a), with a birefringence of 0.270. That photon's energy lies above the direct gap, so the index there is the real part of a complex one, and can change fast with the wavelength. The mean index doesn't rise from 656 nm to 486, where it is 2.34 and 1.73, so it has no Abbe number.", "Sunlight (AM1.5G) offers 61.1 mA/cm² above the band gap of 0.68 eV, of which a film 500 nm thick on a mirror, with no reflection at its front, absorbs 61.1. With only the radiative loss of a perfect absorber with that gap, the film's efficiency would be 22.7%.", "Without the coupling, by the same functional and shift, absorption would reach 1 per μm at 0.81 eV, which is 0.03 eV above its band gap of 0.78 eV; at 589 nm the absorption would be 30 per μm and the index 2.34; the film's efficiency would be 24.5%.", "The shift exceeds the unshifted direct gap with the coupling, so the strength of the absorption near the edge is uncertain. With the coupling the unshifted direct gap is under 0.15 eV. In this sum one k-point at so narrow a gap stands for its whole cell of the mesh, or is missed, so the absorption near the edge and the permittivity can be out several times over. r²SCAN misplaces the f levels of Yb, so the transitions from or to them are unreliable.", "The remaining notes are on the crystal's structure and ground state.", "Learned potentials relaxed some other structures of this formula and put them higher, and DFT didn't calculate them, so one may still be lower.", "Spin–orbit coupling takes the ground state's density of states at the Fermi level from 0.00 to 1.02 per eV per atom."], "on_the_method": {"known_error": "Our tests don't cover a spectrum that fails its checks."}}, "run_times": {"this_property": ["HSE06 single point with band energies, 3 runs (20 atoms, 60 k-points): from 9.2 min (bands at 10 k-points) to 13 min (bands at 8 k-points) on 16 vCPUs (Intel Xeon), summing to 33 min.", "HSE06 single point (20 atoms, 60 k-points): 7.6 min on 16 vCPUs (Intel Xeon).", "r²SCAN+SOC single point with band energies (20 atoms, 48 k-points, with a search for the band edges over many further k-points): 42 s on 16 vCPUs (Intel Xeon).", "r²SCAN+SOC ground state and band symmetries (20 atoms, 4×4×4 k-mesh): 5.9 min on 16 vCPUs (Intel Xeon).", "r²SCAN+SOC single point with independent-particle optics (20 atoms, 96 k-points, 768-point k-mesh for the optics, 206 empty bands): 69 min on 32 vCPUs (Intel Xeon).", "r²SCAN single point with independent-particle optics, 2 runs (20 atoms, 211 bands): 77 s (120 k-points, 60-point k-mesh for the optics, k·p interpolation between the k-points) and 1.7 min (96 k-points, 768-point k-mesh for the optics) on 16 vCPUs (Intel Xeon).", "Together these used 50 vCPU-hours."]}}